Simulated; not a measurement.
{"formula": "Cu2InAlSe4", "space_group": "I-42m", "property": "point defect", "of": {"defect": "Mg on In's site"}, "method": {"name": "r²SCAN supercell at one k-point, searched from several starting structures in PBEsol, corrected for its size, and set against HSE06's band edges", "program": "VASP 6.6.1, with our DFT code for the band edges and the permittivity, and pydefect 0.10.1 for the correction", "known_error": "Twenty-four acceptors' levels were 0.26 eV from measured ones on average, and mostly too deep; formation energies were 0.5 eV off for Schottky and Frenkel pairs, nearly all in halides, and a like calculation of neutral oxygen vacancies was 0.8 eV off."}, "notes": ["Charges from +1 to −1 were calculated, in a supercell of 48 atoms whose images lie 10.6 Å apart. There, at one mean-value k-point, away from Γ, VASP relaxed eight defect structures with PBEsol, and then, with r²SCAN, the best at each charge that the defect held. A relaxation stops, often at its first step in the second functional, once it is predicted to gain under 4 meV more in the first or 8 meV in the second, and that gain is counted. One that runs out of steps may have up to 50 meV left. The size correction (after Kumagai and Oba) uses a static permittivity of 9.9 to 10.8 by axis, from our DFT code's perturbation theory with r²SCAN. That functional gives this crystal a direct gap of only 0.43 eV, so the permittivity is a rough one, from a coarse k-mesh that avoids the points of high symmetry.", "Only the nearest neighbours are listed, so longer bonds may be left out.", "The remaining notes are on the crystal's structure and ground state.", "r²SCAN puts Cu's and Ag's filled d levels too high, so such a compound's gap is typically 0.6 to 1.1 eV too narrow, and can close."], "caution": "Some of these results are doubtful; see the notes after them.", "values": {"host_band_gap_eV": 1.18, "stable_charges": [0, -1], "transition_levels": [{"charges": "0/-1", "above_valence_band_eV": 0.08, "below_conduction_band_eV": 1.1, "kind": "shallow acceptor"}], "formation_energy_with_fermi_level_at_valence_band_top_eV": {"0": 0.64, "-1": 0.72}, "formation_energy_with_fermi_level_in_mid_gap_eV": 0.13, "growth_for_these_energies": {"favours_the_defect": "most", "chemical_potentials_from_elements_at_0_K_eV": {"Mg": -2.49, "In": -1.32}, "in_equilibrium_with": ["the phases into which the crystal would decompose, in its place", "solid CuInSe₂ from the Materials Project", "solid MgSe from the Materials Project", "solid Cu₂InSe₃ from OQMD"]}}, "structure": {"cell": {"a": 5.694, "c": 11.354}, "sites": [["Cu", "4d", 0, 0.5, 0.25], ["In", "2a", 0, 0, 0], ["Al", "2b", 0, 0, 0.5], ["Se", "8i", 0.2341, 0.2341, 0.3673]], "relaxed_in": "r²SCAN", "starting_structure": "a calculated one from the Alexandria database"}, "ground_state": {"method": "r²SCAN", "program": "our DFT code", "energy_above_hull_meV_per_atom": 5, "magnetic_order": "none"}, "notes_on_the_results": {"notes": ["Aligned by the mean electrostatic potential, HSE06's valence-band top lies 0.65 eV below r²SCAN's, and its conduction-band bottom 0.10 eV above r²SCAN's, whose gap is 0.44 eV with the supercell's settings. Unless it is said below, a deep level stays put while those edges move, so its depth changes by that edge's shift.", "The level (0/−1) is shallow: no deeper state of its hole was found by a search that began in PBEsol, and a hydrogen-like model with a calculated band mass of 0.65 free-electron masses binds it by roughly 0.08 eV.", "At a charge of −1, it has 4 Se at 2.56 Å, where In had 4 Se at 2.62 Å.", "These energies put the crystal 5 meV per atom above its competing phases of other formulas, which is within the functional's error, so it is taken as level with them, which narrows the chemical potentials' range or fixes them.", "With the Fermi level less than 0.46 eV below the conduction-band bottom its energy is below zero, so it would form until it had pushed the Fermi level back.", "Another form of this crystal is 1 meV per atom lower, so this one may be unstable to a distortion that this supercell can't hold."]}, "run_times": {"this_property": ["Our DFT code, r²SCAN single point (8 atoms, 75 k-points): 9 s on 4 vCPUs (Intel Xeon).", "Our DFT code, HSE06 single point with band energies (8 atoms, 75 k-points, bands at 1 k-point): 45 s on 16 vCPUs (Intel Xeon).", "Our DFT code, r²SCAN single point with band energies (8 atoms, 5×5×5 k-mesh, bands at 4 k-points): 9 s on 4 vCPUs (Intel Xeon).", "Our DFT code, r²SCAN DFPT permittivity and Born charges with their ground state (8 atoms, 75 k-points): 17 min on 4 vCPUs (Intel Xeon).", "Our DFT code, r²SCAN DFPT Γ-point phonons with their ground state (8 atoms, 75 k-points): 16 min on 16 vCPUs (Intel Xeon).", "pydefect, finite-size charge corrections, 7 runs: 2 to 4 s each on 4 vCPUs (Intel Xeon), summing to 16 s.", "Its runs, timed or not, include those on the perfect crystal, and any on an element, but not those behind its hull of competing phases."]}}